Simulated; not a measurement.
{"material": "a (110) superlattice of rock-salt MgO and BeO, with 2 and 2 planes of cations in turn, stress-free", "wanted": "its energy against competing phases", "series": ["a (hkl) superlattice of rock-salt MgO and BeO, with 2 and 2 planes of cations in turn, stress-free: the layers' plane changes", "a (110) superlattice of rock-salt MgO and BeO, stress-free: the number of planes of each changes", "a (110) superlattice of rock-salt MgO and another oxide, with 2 and 2 planes of cations in turn, stress-free: that oxide changes"], "method": "Plane-wave PAW DFT in VASP 6.6.1 (a patched build, r10), at 0 K and without spin, in a neutral periodic cell, Mg₄Be₄O₈. It has a cutoff of 600 eV, mostly the GW potentials, a correction for Pulay stress, and 24 k-points, moved a quarter of a step off Γ. The learned potential PET-MAD searched for distortions from 34 shaken starts, and PBEsol relaxed its lowest minimum. Each functional relaxed the atoms and the lattice itself, and went on downhill wherever a vibration at Γ was unstable, alone or with a strain, whose stiffness was taken from the learned potential. So only distortions with this cell's period were tried. PBEsol then relaxed the cell again from the lowest minimum of at least eight more searches, each four times as long as the first and from another seed. None ended in another form of this phase that was clearly lower. Lower forms may remain. Each other phase has its own search and relaxations, in a cell and on a k-mesh of its own. The wurtzite cell had no test of its vibrations in DFT. HSE06's energies are for the r²SCAN+rVV10 structures, as PBEsol's on a fine k-mesh plus the hybrid's change from it on a coarse one.", "definitions": "A formula unit is that of the undoped host, MgO, with its share of any added or missing atoms. Energies have no zero-point or thermal part, and no surfaces. A cell's framework is the bonds of the cations on Mg's sites, up to 1.3 times each one's mean length. The cell counts as its phase while it keeps most of the ideal framework's bonds, gains few others, and keeps roughly its shape, so it may be tilted, distorted, or rebuilt around a dopant. Coordinations are Hoppe's effective ones. Wurtzite includes its flattened form, in which each atom has five bonds. Other compounds of these elements, which weren't tried, may lie lower.", "known_errors": ["Against measurements, where the first method is judged by marks that were set beforehand.", "Whether (Be,Mg)O films grow as rock salt or as wurtzite, in r²SCAN+rVV10, PBEsol, the LDA and HSE06: it's right in 2, 2, 2 and 2 of 2 (mark 100%). That passes.", "No superlattice has a check against measurements.", "No energy of splitting has a check against measurements.", "In four cases, finer k-meshes moved these energies by up to 1.5 meV per formula unit (6% of that difference), and HSE06's by up to 4 meV (1% of that one).", "The learned potential slightly favours polar forms. Of the first 135 cells that were searched again from another seed, two ended lower, by 1 and 4 meV per formula unit. "], "doubts": ["Some of these results are doubtful; see the notes after them."], "a_formula_unit_could_split_into": {"rock-salt MgO": 0.5, "wurtzite BeO": 0.5}, "its energy over the compounds into which it could split, in meV per formula unit": {"r²SCAN+rVV10": 431.3, "PBEsol": 428.5, "LDA": 456.3, "HSE06": 421.7, "methods_agree_on_the_sign": "yes"}, "each_phase_in_r²SCAN+rVV10": {"rock-salt": {"space_group": "P1", "a_b_c_A": [4.078, 4.08, 4.27], "volume_per_formula_unit_A3": 17.69, "mean_bond_A_and_coordination": {"Mg": [2.079, 5.7], "Be": [1.565, 3.0]}, "framework's_bonds": {"ideal": 48, "lost": 12, "new": 0}, "largest_shift_from_an_ideal_site_A": 1.12, "HSE06_gap_eV": 6.56}, "rock-salt MgO": {"space_group": "Fm-3m", "a_b_c_A": [4.187, 4.187, 4.187], "volume_per_formula_unit_A3": 18.35, "mean_bond_A_and_coordination": {"Mg": [2.093, 6.0]}, "framework's_bonds": {"ideal": 48, "lost": 0, "new": 0}, "largest_shift_from_an_ideal_site_A": 0.0, "HSE06_gap_eV": 6.66}, "wurtzite BeO": {"space_group": "P6_3mc", "a_b_c_A": [2.691, 2.691, 4.37], "volume_per_formula_unit_A3": 13.7, "mean_bond_A_and_coordination": {"Be": [1.645, 4.0]}, "framework's_bonds": {"ideal": 16, "lost": 0, "new": 0}, "largest_shift_from_an_ideal_site_A": 0.03, "HSE06_gap_eV": 9.6}}, "notes_on_the_results": {"doubts": ["From some starts the learned potential relaxed the rock-salt cell into another structure, which it put about 203 meV per formula unit lower, so that cell is probably only metastable."]}, "run_times": ["a search with the learned potential PET-MAD, 3 runs (8 to 16 atoms): 26 to 75 s each on 16 vCPUs (AMD EPYC).", "PBEsol relaxation in VASP, 8 runs (8 to 16 atoms): 9 to 88 s each on 16 vCPUs (AMD EPYC, Intel Xeon).", "PBEsol forces on displaced atoms in VASP, 6 runs (16 atoms): 86 to 449 s each on 16 vCPUs (AMD EPYC).", "r²SCAN+rVV10 relaxation in VASP, 3 runs (8 to 16 atoms): 57 to 439 s each on 16 vCPUs (AMD EPYC, Intel Xeon).", "PBEsol permittivity and Born charges by perturbation theory in VASP, 3 runs (16 atoms): 111 to 146 s each on 16 vCPUs (AMD EPYC, Intel Xeon).", "r²SCAN+rVV10 forces on displaced atoms in VASP, 7 runs (16 atoms): 249 to 383 s each on 16 vCPUs (AMD EPYC, Intel Xeon).", "r²SCAN+rVV10 relaxation under constant forces in VASP, 2 runs (16 atoms): 271 to 330 s each on 16 vCPUs (AMD EPYC, Intel Xeon).", "PBEsol relaxation under constant forces in VASP, 2 runs (16 atoms): 52 to 64 s each on 16 vCPUs (AMD EPYC, Intel Xeon).", "LDA relaxation in VASP, 3 runs (8 to 16 atoms): 5 to 71 s each on 16 vCPUs (AMD EPYC, Intel Xeon).", "LDA forces on displaced atoms in VASP, 4 runs (16 atoms): 42 to 162 s each on 16 vCPUs (AMD EPYC, Intel Xeon).", "LDA permittivity and Born charges by perturbation theory in VASP (16 atoms): 110 s on 16 vCPUs (AMD EPYC).", "LDA relaxation under constant forces in VASP, 2 runs (16 atoms): 37 to 40 s each on 16 vCPUs (AMD EPYC, Intel Xeon).", "a search with the learned potential PET-MAD, 8 runs (16 atoms): 66 to 127 s each on 32 vCPUs (AMD EPYC, Intel Xeon).", "r²SCAN+rVV10 levels on a fine mesh in VASP (16 atoms): 158 s on 16 vCPUs (AMD EPYC).", "PBEsol levels on a fine mesh in VASP, 4 runs (8 to 16 atoms): 25 to 90 s each on 16 vCPUs (AMD EPYC, Intel Xeon).", "LDA levels on a fine mesh in VASP (16 atoms): 44 s on 16 vCPUs (Intel Xeon).", "HSE06 single point in VASP, 3 runs (8 to 16 atoms): 30 to 140 s each on 32 vCPUs (AMD EPYC).", "dielectric-dependent hybrid single point in VASP (16 atoms): 53 s on 32 vCPUs (Intel Xeon).", "a relaxation with the learned potential PET-MAD (16 atoms): 37 s on 8 vCPUs (Intel Xeon)."]}